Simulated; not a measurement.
{"formula": "MoS2", "space_group": "P6_3/mmc", "property": "point defect", "of": {"defect": "O on S's site"}, "method": {"name": "r²SCAN+rVV10 supercell at one k-point, searched from several starting structures in PBEsol, corrected for its size, and set against HSE06's band edges", "program": "VASP 6.6.1, with our DFT code for the band edges and the permittivity, and pydefect 0.10.1 for the correction", "known_error": "This sort of defect wasn't checked systematically, but donors' levels deeper than 0.1 eV were 0.4 eV from measured ones on average, and anion vacancies' 0.6 eV; formation energies were 0.5 eV off for Schottky and Frenkel pairs, nearly all in halides, and a like calculation of neutral oxygen vacancies was 0.8 eV off."}, "notes": ["Charges from +2 to −2 were calculated, in a supercell of 54 atoms whose images lie 9.5 Å apart. There, at one mean-value k-point, away from Γ, VASP relaxed 14 defect structures with PBEsol, and then, with r²SCAN+rVV10, the best at each charge that the defect held. A relaxation stops, often at its first step in the second functional, once it is predicted to gain under 4 meV more in the first or 8 meV in the second, and that gain is counted. One that runs out of steps may have up to 50 meV left. The size correction (after Kumagai and Oba) uses a static permittivity of 5.8 to 14.8 by axis.", "An electron that might trap itself beside it wasn't sought. Only the nearest neighbours are listed, so longer bonds may be left out."], "caution": "Some of these results are doubtful; see the notes after them.", "values": {"stable_charges": null, "transition_levels": null, "formation_energy_with_fermi_level_at_valence_band_top_eV": null, "formation_energy_with_fermi_level_in_mid_gap_eV": null}, "structure": {"cell": {"a": 3.173, "c": 12.435}, "sites": [["Mo", "2c", "1/3", "2/3", 0.25], ["S", "4f", "1/3", "2/3", 0.6249]], "relaxed_in": "r²SCAN+rVV10", "starting_structure": "a measured one from the Crystallography Open Database"}, "ground_state": {"method": "r²SCAN+rVV10", "program": "our DFT code", "energy_above_hull_meV_per_atom": 0, "magnetic_order": "none"}, "notes_on_the_results": {"notes": ["The band edges are HSE06's, by our DFT code, 1.5 eV apart. Aligned by the mean electrostatic potential, HSE06's valence-band top lies 0.28 eV below r²SCAN+rVV10's, and its conduction-band bottom 0.18 eV above r²SCAN+rVV10's, whose gap is 1.02 eV with the supercell's settings. Unless it is said below, a deep level stays put while those edges move, so its depth changes by that edge's shift.", "The defect's levels aren't settled, since at a charge of +2 the whole cell rearranged.", "The study goes on without counting those runs of the defect, so none of the numbers below is settled. That leaves no calculated state at a charge of +2, though one there may be stable. It may lie far lower, so any formation energy below may be far too high, and any charge beyond those that were calculated is a guess. The states that are counted give no level in the gap.", "At a charge of 0, it has 3 Mo at 2.07 Å, where S had 3 Mo at 2.40 Å, and lies 0.5 Å off the site.", "Formation energy, not settled: 0.47 eV with the Fermi level in mid-gap (0.47 eV at the valence-band top and 0.47 eV at the conduction-band bottom), under the conditions of growth that favour the defect most, with chemical potentials, counted from the elements at 0 K, of −3.23 eV for O and −1.49 eV for S, in equilibrium with solid MoO₂ from the Materials Project.", "At a charge of +2 at least one starting structure didn't settle, or rearranged the whole cell, and is left out.", "The remaining notes are on the crystal's structure and ground state.", "At its size, the gap in r²SCAN+rVV10 is typically 20 to 40% too narrow, by our tests, and can be under half the real one."]}, "run_times": {"this_property": ["Our DFT code, r²SCAN single point, 2 runs (6 atoms): 4 s (98 k-points) and 9 s (432 k-points) on 4 vCPUs (Intel Xeon).", "Our DFT code, r²SCAN single point with band energies, 4 runs (6 atoms): from 7 s (98 k-points, bands at 8 k-points) to 11 s (98 k-points, bands at 79 k-points) on 4 vCPUs (Intel Xeon), summing to 34 s.", "Our DFT code, HSE06 single point with band energies (6 atoms, 243 k-points, bands at 4 k-points): 47 s on 16 vCPUs (Intel Xeon).", "Our DFT code, r²SCAN DFPT Γ-point phonons, permittivity and Born charges with their ground state (6 atoms, 243 k-points, 243-point k-mesh for the density and further k-points of its own for the field's response): 12 s on 16 vCPUs (Intel Xeon).", "pydefect, finite-size charge corrections, 13 runs: 2 to 3 s each on 4 vCPUs, summing to 28 s.", "Its runs, timed or not, include those on the perfect crystal, and any on an element, but not those behind its hull of competing phases."]}}